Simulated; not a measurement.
{"formula": "Ag12ZnSn3", "space_group": "P4/mmm", "property": "relaxed structure and formation energy", "method": {"name": "r²SCAN", "program": "dft", "known_error": "On alloys and other crystals with few anions or none in our tests, it missed measured formation enthalpies by 0.05 eV per atom and volumes by 1.5% on average. Its competing phases and elements may have used any of our builds. Put on one zero, their energies agreed within 0.13 meV per atom in nine of ten, but about one magnetic run in fifty ended in another state."}, "notes": ["A learned potential took the relaxation's first steps, and DFT finished it. No distortion of lower symmetry was looked for, except any that an order of spins or orbitals brings, so the crystal may be unstable against one.", "The values with spin–orbit coupling rest on a further run, with no atom moved. All the others leave it out.", "The hull is built from a list of measured and predicted phases of these elements, in the same method. Most of those were relaxed by a learned potential and then loosely by DFT, which in a few left the potential's cell as it was.", "In our tests the cohesive energies of 22 transition metals missed by 0.4 eV per atom on average, and a compound carries its elements' errors in proportion.", "The states at the Fermi level are averaged over about 0.1 eV.", "A label such as Ag1 counts that element's sites, in the structure's order.", "The formation energy is relative to fcc Ag, hcp Zn and grey Sn.", "Our list of phases has no other structure of this formula, so none was compared.", "r²SCAN puts grey tin, the reference for Sn, about 0.1 eV per atom too far below white tin, the metal (against the real difference in Mehl et al., arXiv:2010.07168). So a metal's formation energy can be about 0.1 eV too high for each Sn atom, as our fit to measured intermetallics also finds, with a wide scatter. That changes its energy above the hull only where elemental Sn is a competing phase."], "values": {"formation_energy_eV_per_atom": 0.035, "energy_above_hull_meV_per_atom": 42, "cohesive_energy_eV_per_atom": 2.82, "band_gap_eV": 0.0, "states_at_fermi_level_per_eV_per_atom": 0.3, "unenhanced_sommerfeld_coefficient_mJ_per_K2_per_mol_of_atoms": 0.71, "density_g_per_cm3": 9.75, "volume_Å3_per_atom": 18.26, "magnetic_order": "none", "formation_energy_with_spin_orbit_eV_per_atom": 0.037, "band_gap_with_spin_orbit_eV": 0.0, "states_at_fermi_level_with_spin_orbit_per_eV_per_atom": 0.3, "dimensions_of_bonding": 3, "is_polar": false, "nearest_neighbours_Å": {"Ag–Ag": 2.82, "Ag–Zn": 2.82, "Ag–Sn": 2.97}, "neighbours": {"Ag1": "8 Ag at 2.82 Å and 4 Zn at 2.99 Å [cuboctahedron]", "Ag2, Ag3 and Ag5": "4 Sn at 2.97 to 2.99 Å and 8 Ag at 2.97 to 2.99 Å [cuboctahedron]", "Ag4": "8 Ag (2 at 2.82, 2 at 2.97 and 4 at 2.99 Å), 2 Zn at 2.82 Å and 2 Sn at 2.98 Å [cuboctahedron]", "Zn": "12 Ag (8 at 2.82 and 4 at 2.99 Å) [cuboctahedron]", "Sn1 and Sn2": "12 Ag at 2.97 to 2.99 Å [cuboctahedron]"}, "shortest_distances_of_other_pairs_Å": {"Zn–Sn": 3.97}, "lowest_mixture_of_other_formulas": [{"formula": "Ag", "share_of_atoms": 0.625}, {"formula": "Ag2Zn", "space_group": "P-62m", "share_of_atoms": 0.188, "formation_energy_eV_per_atom": -0.038, "structure_is_from": "Alexandria"}, {"formula": "Sn", "share_of_atoms": 0.188}], "energy_above_that_mixture_meV_per_atom": 42}, "structure": {"cell": {"a": 4.227, "c": 16.352}, "sites": [["Ag", "1a", 0, 0, 0], ["Ag", "1b", 0, 0, 0.5], ["Ag", "2g", 0, 0, 0.2421], ["Ag", "4i", 0, 0.5, 0.1145], ["Ag", "4i", 0, 0.5, 0.3707], ["Zn", "1c", 0.5, 0.5, 0], ["Sn", "1d", 0.5, 0.5, 0.5], ["Sn", "2h", 0.5, 0.5, 0.243]], "relaxed_in": "r²SCAN", "before_relaxation": {"source": "a calculated one from the Alexandria database", "space_group": "P4/mmm", "cell": {"a": 4.256, "c": 16.603}, "sites": [["Ag", "1a", 0, 0, 0], ["Ag", "1b", 0, 0, 0.5], ["Ag", "2g", 0, 0, 0.2426], ["Ag", "4i", 0, 0.5, 0.1156], ["Ag", "4i", 0, 0.5, 0.3711], ["Zn", "1c", 0.5, 0.5, 0], ["Sn", "1d", 0.5, 0.5, 0.5], ["Sn", "2h", 0.5, 0.5, 0.2436]]}}, "notes_on_the_results": {"notes": ["The relaxed crystal is itself among the listed phases, one from Alexandria.", "No lower state came from starting with parallel or opposed spins."]}, "run_times": {"relaxation_and_ground_state": ["The learned potential PET-MAD, first guess at the structure, which DFT may not use (16 atoms): 13 s on 4 vCPUs (AMD EPYC).", "r²SCAN single point, 6 runs (16 atoms): from 15 s (128 k-points, light settings) to 34 s (128 k-points, spin-polarised, light settings) on 4 vCPUs (Intel Xeon), summing to 2.6 min.", "r²SCAN single point, 5 runs: from 14 s to 36 s (both of those: 32 atoms, 64 k-points, spin-polarised, light settings) on 16 vCPUs, summing to 2.2 min.", "r²SCAN relaxation, 2 runs (16 atoms): 16 s (243 k-points, 8 steps) and 69 s (726 k-points, 5 steps) on 16 vCPUs (Intel Xeon).", "r²SCAN single point with band energies (16 atoms, 243 k-points, bands at 102 k-points): 22 s on 16 vCPUs (Intel Xeon).", "r²SCAN single point with density of states (16 atoms, 98 k-points, 784-point k-mesh for the density of states): 16 s on 16 vCPUs (Intel Xeon).", "r²SCAN+SOC single point with density of states (16 atoms, 98 k-points, 784-point k-mesh for the density of states): 41 s on 16 vCPUs (AMD EPYC).", "Together these used 90 vCPU-minutes."]}}